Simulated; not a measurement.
{"material": "amorphous Sc₂Ti₂O₇ on AlGaAs₂", "family": "amorphous insulators on silicon, germanium and other cubic channels", "design": {"channel": "AlGaAs2", "host": "Ti", "guest": "Sc", "share": 0.5, "nitrogen": 0}, "what": "one periodic stack of amorphous Sc₂Ti₂O₇ and AlGaAs₂(001), with two interfaces", "formula": "Al24Ga24Sc24Ti24As40O96", "method": "A stack is periodic, with two abrupt interfaces on AlGaAs₂(001), and has no native oxide, interlayer, hydrogen or fixed charge. Both of the channel's faces end in Al and Ga. The insulator has just enough extra anions to take the electrons of the faces' cut bonds. The channel is an unstrained, ordered cell of eight atoms, and not a random alloy. The insulator was melted and quenched between the faces by the learned potential PET-MAD, with every mass set to 25 u, under restraints that keep the channel whole, its back bonds free of anions, the anions apart and the film unpolarised. Then r²SCAN relaxed it for up to about eight steps at one k-point, with the channel's inner planes held, and lined up the two sides by the potentials at their atoms. The insulator's edges are medians over 6 cells of the glass alone, which PET-MAD quenched and r²SCAN relaxed. They are from PBE0 with 1/ε∞ of exact exchange, in one snapshot of PET-MAD's zero-point and 300 K vibrations. The channel's edges are HSE06's at r²SCAN's lattice, with the valence edge raised as spin–orbit coupling raises r²SCAN's. The code is our DFT code, but for the channel's lattice and spin–orbit shift and the glass's ε∞, which are VASP's.", "check_against_measurements": {"summary": "This method failed its check, against internal photoemission from one group on 12 channels and photoemission from seven groups on silicon. Between channels, a change in the insulator's conduction edge over the channel's valence edge was 0.68 eV off (root mean square), where 0.5 was allowed and predicting no change gives 0.70. A change of insulator was 0.69 eV off for electrons, against 0.64, and 0.87 for holes, against 0.92. Without silica, both were about twice as far off as predicting no change. Against internal photoemission, the conduction edges of insulators other than silica lay 0.5 eV too low on silicon, on average, and 0.5 eV too high on germanium. Barriers for holes were 0.7 eV too high on average, and Al₂O₃'s and HfO₂'s on silicon 0.9 to 2.3 eV too high. Nine of the alloy channels weren't compared, SiGe among them. The channel's gap, which the barrier for electrons subtracts, is unchecked, as are the density, the permittivity and the bonds.", "properties": {}}, "caveats": ["The potential feels no long-range field, and it sets where the ions near the interface end up, and so the interface's dipole. Melting eight pairs again in r²SCAN moved their mean barriers by up to 0.7 eV, and the standard errors leave that out.", "A stack has a gap if r²SCAN gives it over 0.3 eV at its one k-point. The others are averaged in, and the mean is unsound if they are the majority.", "By our own rule, a cell is partly crystallised if its cations' strongest Bragg peak is over half a perfect crystal's. Glassy ones have 0.15 to 0.4 of it, and some lie between.", "The hybrid's gaps of these glasses can miss those of real films by about 2 eV either way. Silica's is 9.9 eV against a measured 8.9 (Afanas'ev and Stesmans, 2000)."], "this_stack": {"electron_barrier_ev": 0.304, "hole_barrier_ev": 3.047, "r2scan_gap_at_one_k_point_ev": 1.13}, "mean_of_all_stacks": {"electron_barrier_ev": 0.323, "hole_barrier_ev": 3.029, "percent_with_a_gap": 100.0}, "partly_crystallised": false, "strongest_bragg_peak_of_the_cations": 0.237, "mean_atom_of_the_channel_faces": {"bonds_to_insulator_anions": 2.062, "bonds_to_insulator_cations": 0.375, "bonds_along_the_face": 0.0, "share_with_under_four_bonds": 0.062}, "largest_force_left_ev_angstrom": 0.29, "quench_ps": 14.4, "structure_from_learned_potential": {"lattice_angstrom": [[11.347, 0.0, 0.0], [0.0, 11.347, 0.0], [0.0, 0.0, 30.3]], "sites_fractional": [["Al", 0.0245, 0.0209, 0.4643], ["Ga", 0.2312, 0.2267, 0.4625], ["Al", 0.0164, 0.5025, 0.4708], ["Ga", 0.2311, 0.7036, 0.4745], ["Al", 0.5259, 0.0212, 0.4721], ["Ga", 0.7392, 0.2274, 0.4619], ["Al", 0.5111, 0.5147, 0.4799], ["Ga", 0.7277, 0.7132, 0.474], ["As", 0.1178, 0.3688, 0.42], ["As", 0.3819, 0.1202, 0.4215], ["As", 0.1285, 0.8619, 0.4259], ["As", 0.3755, 0.6123, 0.4253], ["As", 0.6173, 0.3766, 0.4266], ["As", 0.8776, 0.1177, 0.4173], ["As", 0.626, 0.8684, 0.427], ["As", 0.8709, 0.6134, 0.4241], ["Al", 0.9965, 0.2487, 0.3724], ["Ga", 0.2499, 0.9926, 0.3768], ["Al", 0.9956, 0.7463, 0.3774], ["Ga", 0.2482, 0.4962, 0.3754], ["Al", 0.498, 0.2513, 0.3754], ["Ga", 0.7453, 0.9899, 0.375], ["Al", 0.4969, 0.7484, 0.3778], ["Ga", 0.7471, 0.4964, 0.376], ["As", 0.1246, 0.125, 0.3277], ["As", 0.3754, 0.375, 0.3277], ["As", 0.1246, 0.625, 0.3277], ["As", 0.3754, 0.875, 0.3277], ["As", 0.6246, 0.125, 0.3277], ["As", 0.8754, 0.375, 0.3277], ["As", 0.6246, 0.625, 0.3277], ["As", 0.8754, 0.875, 0.3277], ["Al", 0.0, 0.0, 0.2809], ["Ga", 0.25, 0.25, 0.2809], ["Al", 0.0, 0.5, 0.2809], ["Ga", 0.25, 0.75, 0.2809], ["Al", 0.5, 0.0, 0.2809], ["Ga", 0.75, 0.25, 0.2809], ["Al", 0.5, 0.5, 0.2809], ["Ga", 0.75, 0.75, 0.2809], ["As", 0.1246, 0.375, 0.2341], ["As", 0.3754, 0.125, 0.2341], ["As", 0.1246, 0.875, 0.2341], ["As", 0.3754, 0.625, 0.2341], ["As", 0.6246, 0.375, 0.2341], ["As", 0.8754, 0.125, 0.2341], ["As", 0.6246, 0.875, 0.2341], ["As", 0.8754, 0.625, 0.2341], ["Al", 0.0, 0.25, 0.1872], ["Ga", 0.25, 0.0, 0.1872], ["Al", 0.0, 0.75, 0.1872], ["Ga", 0.25, 0.5, 0.1872], ["Al", 0.5, 0.25, 0.1872], ["Ga", 0.75, 0.0, 0.1872], ["Al", 0.5, 0.75, 0.1872], ["Ga", 0.75, 0.5, 0.1872], ["As", 0.1246, 0.125, 0.1404], ["As", 0.3754, 0.375, 0.1404], ["As", 0.1246, 0.625, 0.1404], ["As", 0.3754, 0.875, 0.1404], ["As", 0.6246, 0.125, 0.1404], ["As", 0.8754, 0.375, 0.1404], ["As", 0.6246, 0.625, 0.1404], ["As", 0.8754, 0.875, 0.1404], ["Al", 0.9942, 0.0045, 0.0937], ["Ga", 0.2481, 0.2509, 0.0923], ["Al", 0.0022, 0.4987, 0.0911], ["Ga", 0.2456, 0.7569, 0.0947], ["Al", 0.4958, 0.0054, 0.0896], ["Ga", 0.7524, 0.2455, 0.0926], ["Al", 0.5016, 0.4977, 0.0949], ["Ga", 0.7504, 0.7545, 0.0919], ["As", 0.1233, 0.3709, 0.039], ["As", 0.3701, 0.1393, 0.0415], ["As", 0.104, 0.8615, 0.0514], ["As", 0.3887, 0.6369, 0.0507], ["As", 0.6166, 0.3682, 0.045], ["As", 0.8891, 0.1426, 0.0465], ["As", 0.6205, 0.8739, 0.0416], ["As", 0.8909, 0.6358, 0.0436], ["Al", 0.0766, 0.2384, 0.9725], ["Ga", 0.2168, 0.0048, 0.0117], ["Al", 0.9732, 0.7722, 0.9816], ["Ga", 0.2761, 0.4983, 0.008], ["Al", 0.4713, 0.2897, 0.9877], ["Ga", 0.7761, 0.9943, 0.0083], ["Al", 0.5335, 0.7126, 0.9937], ["Ga", 0.7267, 0.5307, 0.0158], ["Sc", 0.9988, 0.1167, 0.7316], ["O", 0.4854, 0.376, 0.6421], ["O", 0.4419, 0.4863, 0.5318], ["O", 0.0808, 0.5121, 0.6871], ["O", 0.7727, 0.0122, 0.6565], ["O", 0.9519, 0.0349, 0.7973], ["O", 0.1009, 0.085, 0.9774], ["O", 0.0373, 0.943, 0.6968], ["Sc", 0.2149, 0.6208, 0.654], ["O", 0.2757, 0.6008, 0.7939], ["O", 0.7713, 0.8787, 0.729], ["Ti", 0.0289, 0.6461, 0.7306], ["O", 0.6277, 0.7724, 0.5729], ["Sc", 0.153, 0.5141, 0.8277], ["O", 0.4104, 0.6299, 0.8681], ["O", 0.1807, 0.2664, 0.688], ["O", 0.181, 0.1544, 0.8506], ["Sc", 0.6103, 0.7751, 0.7176], ["Sc", 0.6127, 0.0764, 0.9211], ["Sc", 0.484, 0.656, 0.5623], ["Ti", 0.4769, 0.5313, 0.6552], ["O", 0.4011, 0.4239, 0.9681], ["O", 0.1337, 0.1127, 0.4872], ["O", 0.4459, 0.8919, 0.6078], ["Sc", 0.8272, 0.3274, 0.7482], ["Ti", 0.5263, 0.2195, 0.632], ["O", 0.3587, 0.1831, 0.7386], ["O", 0.3431, 0.5399, 0.6987], ["O", 0.7831, 0.2232, 0.5984], ["O", 0.1299, 0.6334, 0.5953], ["O", 0.0023, 0.9737, 0.884], ["Ti", 0.402, 0.8877, 0.6655], ["Ti", 0.7142, 0.1259, 0.551], ["Sc", 0.9045, 0.4971, 0.6625], ["Ti", 0.3443, 0.3607, 0.5584], ["Ti", 0.0834, 0.0255, 0.832], ["O", 0.2426, 0.5876, 0.9529], ["O", 0.9712, 0.1643, 0.6655], ["O", 0.3167, 0.8293, 0.8965], ["Ti", 0.1273, 0.9583, 0.6447], ["O", 0.412, 0.2035, 0.8248], ["O", 0.8363, 0.7465, 0.5201], ["O", 0.5999, 0.5774, 0.6968], ["Sc", 0.9457, 0.0455, 0.9415], ["Ti", 0.8971, 0.8682, 0.5523], ["O", 0.2291, 0.3618, 0.603], ["Sc", 0.6396, 0.9235, 0.6145], ["Ti", 0.3504, 0.6567, 0.7458], ["Sc", 0.1612, 0.8792, 0.7494], ["O", 0.222, 0.8156, 0.6349], ["O", 0.2325, 0.9539, 0.5649], ["O", 0.4492, 0.9758, 0.5168], ["O", 0.0535, 0.7922, 0.5449], ["Sc", 0.0943, 0.0617, 0.5534], ["O", 0.8755, 0.7224, 0.8494], ["Sc", 0.6657, 0.0388, 0.7172], ["Ti", 0.1984, 0.7858, 0.5711], ["O", 0.9536, 0.4627, 0.5219], ["Sc", 0.0255, 0.7815, 0.8823], ["O", 0.6595, 0.3891, 0.7697], ["O", 0.0, 0.2864, 0.7503], ["O", 0.4957, 0.6152, 0.7758], ["O", 0.5534, 0.4373, 0.848], ["O", 0.6221, 0.1211, 0.7779], ["O", 0.1838, 0.1069, 0.6302], ["O", 0.7644, 0.9803, 0.5599], ["Sc", 0.7898, 0.1055, 0.8092], ["Ti", 0.3609, 0.5292, 0.9202], ["O", 0.5583, 0.9103, 0.7592], ["O", 0.1959, 0.2815, 0.9386], ["O", 0.552, 0.94, 0.6782], ["O", 0.3734, 0.6069, 0.6162], ["O", 0.5927, 0.5747, 0.609], ["Ti", 0.1089, 0.2747, 0.6264], ["O", 0.9619, 0.9908, 0.5159], ["Sc", 0.1299, 0.391, 0.735], ["O", 0.5277, 0.2026, 0.948], ["O", 0.1633, 0.0694, 0.7696], ["O", 0.813, 0.3389, 0.6807], ["Ti", 0.2674, 0.7759, 0.9489], ["O", 0.6013, 0.6293, 0.4994], ["Sc", 0.9907, 0.6192, 0.5562], ["O", 0.6508, 0.6244, 0.9771], ["O", 0.1775, 0.7089, 0.7153], ["O", 0.8368, 0.5088, 0.7313], ["Ti", 0.7227, 0.6779, 0.6068], ["Ti", 0.8152, 0.1868, 0.657], ["Sc", 0.828, 0.8052, 0.7879], ["O", 0.0616, 0.3833, 0.8667], ["O", 0.2713, 0.313, 0.5114], ["O", 0.307, 0.7281, 0.5316], ["O", 0.8989, 0.7091, 0.9335], ["O", 0.0134, 0.9566, 0.6042], ["O", 0.9571, 0.2332, 0.9331], ["O", 0.0437, 0.2201, 0.5712], ["Ti", 0.4975, 0.7944, 0.8951], ["Ti", 0.2809, 0.1963, 0.7926], ["O", 0.7294, 0.9311, 0.8209], ["Ti", 0.7931, 0.6485, 0.894], ["O", 0.9973, 0.7778, 0.7649], ["O", 0.633, 0.1854, 0.674], ["O", 0.3161, 0.8096, 0.77], ["O", 0.8578, 0.7975, 0.605], ["Sc", 0.8951, 0.3399, 0.8819], ["O", 0.8182, 0.4942, 0.8929], ["O", 0.0553, 0.5268, 0.7737], ["O", 0.9282, 0.6833, 0.6844], ["O", 0.2212, 0.3449, 0.7933], ["O", 0.3118, 0.8897, 0.9834], ["O", 0.7665, 0.0633, 0.9503], ["O", 0.7083, 0.6798, 0.7729], ["O", 0.6359, 0.1187, 0.4927], ["O", 0.4086, 0.123, 0.6499], ["O", 0.9046, 0.909, 0.9835], ["O", 0.2896, 0.4346, 0.8792], ["Sc", 0.9086, 0.3312, 0.5629], ["O", 0.6354, 0.1228, 0.8582], ["O", 0.6959, 0.7688, 0.6569], ["O", 0.8209, 0.2701, 0.8279], ["O", 0.4323, 0.7513, 0.6942], ["O", 0.8478, 0.5635, 0.6014], ["O", 0.5868, 0.0941, 0.5904], ["O", 0.5658, 0.9005, 0.927], ["O", 0.8186, 0.1423, 0.737], ["Sc", 0.2844, 0.7584, 0.8336], ["O", 0.1454, 0.8804, 0.8246], ["Ti", 0.683, 0.5355, 0.7455], ["O", 0.1025, 0.7898, 0.9467], ["O", 0.8045, 0.2444, 0.5178], ["Sc", 0.8688, 0.8557, 0.6718], ["Sc", 0.5759, 0.2679, 0.8197], ["Ti", 0.5391, 0.5844, 0.8346], ["O", 0.1424, 0.6653, 0.8619], ["Ti", 0.1928, 0.3, 0.8818], ["O", 0.1081, 0.6091, 0.4935], ["O", 0.438, 0.6962, 0.9475], ["O", 0.2713, 0.9712, 0.6947], ["O", 0.426, 0.2297, 0.5722], ["Sc", 0.3968, 0.0364, 0.5703], ["O", 0.476, 0.8684, 0.8415], ["Ti", 0.5765, 0.9742, 0.8114], ["O", 0.631, 0.6832, 0.8757], ["O", 0.9888, 0.3822, 0.6217], ["Ti", 0.2876, 0.1398, 0.6888]]}, "structure_after_r2scan": {"lattice_angstrom": [[11.347, 0.0, 0.0], [0.0, 11.347, 0.0], [0.0, 0.0, 30.3]], "sites_fractional": [["Al", 0.0226, 0.0178, 0.462], ["Ga", 0.2328, 0.2227, 0.4602], ["Al", 0.0173, 0.5027, 0.4693], ["Ga", 0.2334, 0.7044, 0.474], ["Al", 0.5266, 0.0201, 0.4716], ["Ga", 0.7398, 0.2258, 0.4616], ["Al", 0.5147, 0.5169, 0.4782], ["Ga", 0.7313, 0.7139, 0.4749], ["As", 0.1206, 0.3684, 0.4198], ["As", 0.384, 0.1177, 0.4206], ["As", 0.1307, 0.8602, 0.4253], ["As", 0.3772, 0.6132, 0.4248], ["As", 0.6199, 0.3759, 0.4266], ["As", 0.8766, 0.1179, 0.4165], ["As", 0.6291, 0.8679, 0.4274], ["As", 0.8716, 0.6143, 0.4239], ["Al", 0.9971, 0.2492, 0.3722], ["Ga", 0.25, 0.9923, 0.3761], ["Al", 0.9962, 0.7464, 0.3769], ["Ga", 0.2495, 0.4968, 0.3749], ["Al", 0.4992, 0.2516, 0.3752], ["Ga", 0.7449, 0.9899, 0.3745], ["Al", 0.4986, 0.7495, 0.3777], ["Ga", 0.7476, 0.4964, 0.3756], ["As", 0.1246, 0.125, 0.3277], ["As", 0.3754, 0.375, 0.3277], ["As", 0.1246, 0.625, 0.3277], ["As", 0.3754, 0.875, 0.3277], ["As", 0.6246, 0.125, 0.3277], ["As", 0.8754, 0.375, 0.3277], ["As", 0.6246, 0.625, 0.3277], ["As", 0.8754, 0.875, 0.3277], ["Al", 0.0, 0.0, 0.2809], ["Ga", 0.25, 0.25, 0.2809], ["Al", 0.0, 0.5, 0.2809], ["Ga", 0.25, 0.75, 0.2809], ["Al", 0.5, 0.0, 0.2809], ["Ga", 0.75, 0.25, 0.2809], ["Al", 0.5, 0.5, 0.2809], ["Ga", 0.75, 0.75, 0.2809], ["As", 0.1246, 0.375, 0.2341], ["As", 0.3754, 0.125, 0.2341], ["As", 0.1246, 0.875, 0.2341], ["As", 0.3754, 0.625, 0.2341], ["As", 0.6246, 0.375, 0.2341], ["As", 0.8754, 0.125, 0.2341], ["As", 0.6246, 0.875, 0.2341], ["As", 0.8754, 0.625, 0.2341], ["Al", 0.0, 0.25, 0.1872], ["Ga", 0.25, 0.0, 0.1872], ["Al", 0.0, 0.75, 0.1872], ["Ga", 0.25, 0.5, 0.1872], ["Al", 0.5, 0.25, 0.1872], ["Ga", 0.75, 0.0, 0.1872], ["Al", 0.5, 0.75, 0.1872], ["Ga", 0.75, 0.5, 0.1872], ["As", 0.1246, 0.125, 0.1404], ["As", 0.3754, 0.375, 0.1404], ["As", 0.1246, 0.625, 0.1404], ["As", 0.3754, 0.875, 0.1404], ["As", 0.6246, 0.125, 0.1404], ["As", 0.8754, 0.375, 0.1404], ["As", 0.6246, 0.625, 0.1404], ["As", 0.8754, 0.875, 0.1404], ["Al", 0.9929, 0.0056, 0.0933], ["Ga", 0.2461, 0.2555, 0.092], ["Al", 0.0008, 0.5018, 0.0904], ["Ga", 0.2442, 0.758, 0.0945], ["Al", 0.4945, 0.0082, 0.0903], ["Ga", 0.7523, 0.2455, 0.0932], ["Al", 0.5, 0.4991, 0.0946], ["Ga", 0.7521, 0.7538, 0.0923], ["As", 0.1231, 0.3787, 0.0373], ["As", 0.3693, 0.1436, 0.0416], ["As", 0.1057, 0.8651, 0.0491], ["As", 0.388, 0.6405, 0.0498], ["As", 0.6153, 0.3663, 0.0458], ["As", 0.8895, 0.1466, 0.0454], ["As", 0.6254, 0.8801, 0.0435], ["As", 0.8915, 0.6394, 0.0421], ["Al", 0.0659, 0.2471, 0.9715], ["Ga", 0.2098, 0.0198, 0.011], ["Al", 0.9823, 0.7771, 0.9795], ["Ga", 0.2807, 0.5034, 0.0049], ["Al", 0.4711, 0.2924, 0.9886], ["Ga", 0.779, 0.9955, 0.007], ["Al", 0.5379, 0.7226, 0.9984], ["Ga", 0.7252, 0.5294, 0.0175], ["Sc", 0.9982, 0.1073, 0.7309], ["O", 0.4877, 0.3731, 0.6444], ["O", 0.4471, 0.4848, 0.5303], ["O", 0.0849, 0.5123, 0.6843], ["O", 0.7738, 0.0079, 0.6593], ["O", 0.9488, 0.0202, 0.7948], ["O", 0.0934, 0.0946, 0.9761], ["O", 0.0362, 0.9383, 0.6949], ["Sc", 0.218, 0.6206, 0.652], ["O", 0.2905, 0.5974, 0.7949], ["O", 0.7685, 0.8715, 0.7309], ["Ti", 0.0302, 0.6416, 0.7288], ["O", 0.6275, 0.7688, 0.5743], ["Sc", 0.1579, 0.5123, 0.8261], ["O", 0.4279, 0.6296, 0.8748], ["O", 0.1998, 0.2774, 0.6809], ["O", 0.1823, 0.1561, 0.8487], ["Sc", 0.6042, 0.7648, 0.7204], ["Sc", 0.6303, 0.1187, 0.9135], ["Sc", 0.4881, 0.6518, 0.5626], ["Ti", 0.4816, 0.5283, 0.6566], ["O", 0.4001, 0.4236, 0.9669], ["O", 0.1326, 0.11, 0.4843], ["O", 0.4481, 0.892, 0.6082], ["Sc", 0.853, 0.3292, 0.7485], ["Ti", 0.5322, 0.2184, 0.6324], ["O", 0.3546, 0.1772, 0.7387], ["O", 0.3433, 0.5375, 0.6986], ["O", 0.7859, 0.2213, 0.5981], ["O", 0.135, 0.6312, 0.5935], ["O", 0.0017, 0.9794, 0.8822], ["Ti", 0.4059, 0.891, 0.6656], ["Ti", 0.7132, 0.1252, 0.5505], ["Sc", 0.9102, 0.4947, 0.6603], ["Ti", 0.3536, 0.358, 0.5554], ["Ti", 0.083, 0.0245, 0.8298], ["O", 0.2674, 0.6047, 0.9495], ["O", 0.9716, 0.1563, 0.6648], ["O", 0.3291, 0.8441, 0.891], ["Ti", 0.1269, 0.9579, 0.6429], ["O", 0.4194, 0.2216, 0.8251], ["O", 0.8399, 0.7441, 0.5217], ["O", 0.6074, 0.5657, 0.7006], ["Sc", 0.9434, 0.0491, 0.9397], ["Ti", 0.8993, 0.8689, 0.5528], ["O", 0.2352, 0.3647, 0.5979], ["Sc", 0.6476, 0.9206, 0.6156], ["Ti", 0.3471, 0.6605, 0.7438], ["Sc", 0.1569, 0.8777, 0.7482], ["O", 0.219, 0.8143, 0.6335], ["O", 0.2355, 0.9546, 0.5639], ["O", 0.4526, 0.975, 0.5171], ["O", 0.054, 0.7903, 0.5452], ["Sc", 0.0971, 0.0595, 0.5498], ["O", 0.8893, 0.7275, 0.8476], ["Sc", 0.6678, 0.0348, 0.7187], ["Ti", 0.2007, 0.7857, 0.5702], ["O", 0.9557, 0.4606, 0.5204], ["Sc", 0.0368, 0.7855, 0.8809], ["O", 0.6762, 0.3687, 0.7661], ["O", 0.0214, 0.2797, 0.7406], ["O", 0.4983, 0.6501, 0.7679], ["O", 0.577, 0.4816, 0.8292], ["O", 0.6211, 0.1143, 0.7882], ["O", 0.1856, 0.1068, 0.6296], ["O", 0.7659, 0.9806, 0.5585], ["Sc", 0.7967, 0.1156, 0.8087], ["Ti", 0.3652, 0.5217, 0.9153], ["O", 0.5598, 0.9087, 0.7595], ["O", 0.1885, 0.2903, 0.9392], ["O", 0.5555, 0.9393, 0.6791], ["O", 0.3788, 0.6028, 0.6163], ["O", 0.5964, 0.5695, 0.6103], ["Ti", 0.1186, 0.2778, 0.6223], ["O", 0.9623, 0.9867, 0.5139], ["Sc", 0.1482, 0.3921, 0.7305], ["O", 0.5269, 0.2159, 0.9457], ["O", 0.1587, 0.0643, 0.7692], ["O", 0.8238, 0.339, 0.6796], ["Ti", 0.281, 0.7981, 0.9457], ["O", 0.6047, 0.6292, 0.4994], ["Sc", 0.9956, 0.6164, 0.554], ["O", 0.6402, 0.6208, 0.9812], ["O", 0.1776, 0.7078, 0.7137], ["O", 0.8425, 0.5119, 0.7334], ["Ti", 0.7241, 0.6759, 0.6085], ["Ti", 0.8179, 0.1865, 0.6572], ["Sc", 0.8347, 0.8085, 0.7892], ["O", 0.0606, 0.3864, 0.865], ["O", 0.2826, 0.3011, 0.5098], ["O", 0.3099, 0.7272, 0.5313], ["O", 0.908, 0.7083, 0.9319], ["O", 0.0156, 0.9565, 0.6014], ["O", 0.9517, 0.2375, 0.9297], ["O", 0.0504, 0.2184, 0.5686], ["Ti", 0.5046, 0.8175, 0.8924], ["Ti", 0.2869, 0.1995, 0.794], ["O", 0.7339, 0.9365, 0.8221], ["Ti", 0.8042, 0.6524, 0.8909], ["O", 0.998, 0.7746, 0.7626], ["O", 0.6368, 0.183, 0.675], ["O", 0.3097, 0.8124, 0.7687], ["O", 0.8456, 0.809, 0.6067], ["Sc", 0.8862, 0.3353, 0.8763], ["O", 0.8209, 0.4972, 0.8854], ["O", 0.0653, 0.5218, 0.7705], ["O", 0.9295, 0.6786, 0.6824], ["O", 0.2278, 0.3456, 0.7906], ["O", 0.303, 0.9247, 0.9753], ["O", 0.7618, 0.0608, 0.9487], ["O", 0.7084, 0.6718, 0.7813], ["O", 0.6352, 0.1194, 0.4924], ["O", 0.4142, 0.12, 0.6495], ["O", 0.9058, 0.9103, 0.9805], ["O", 0.2892, 0.4292, 0.8756], ["Sc", 0.9126, 0.3265, 0.5609], ["O", 0.6975, 0.2159, 0.863], ["O", 0.6937, 0.7606, 0.6597], ["O", 0.8774, 0.2718, 0.8154], ["O", 0.4325, 0.7494, 0.6915], ["O", 0.8536, 0.5688, 0.6007], ["O", 0.591, 0.0891, 0.5919], ["O", 0.5566, 0.9677, 0.8849], ["O", 0.8183, 0.1437, 0.7383], ["Sc", 0.2904, 0.7568, 0.8323], ["O", 0.1442, 0.8781, 0.8253], ["Ti", 0.69, 0.5262, 0.75], ["O", 0.1123, 0.7949, 0.9443], ["O", 0.8067, 0.2403, 0.5174], ["Sc", 0.8666, 0.8496, 0.6739], ["Sc", 0.5833, 0.2909, 0.8174], ["Ti", 0.5527, 0.6325, 0.8282], ["O", 0.1504, 0.6638, 0.8602], ["Ti", 0.1851, 0.2996, 0.8819], ["O", 0.1098, 0.609, 0.4922], ["O", 0.462, 0.7642, 0.9504], ["O", 0.2712, 0.9714, 0.6928], ["O", 0.4387, 0.231, 0.5725], ["Sc", 0.4021, 0.0368, 0.5704], ["O", 0.485, 0.8111, 0.8311], ["Ti", 0.5799, 0.9614, 0.8133], ["O", 0.6466, 0.7066, 0.8783], ["O", 0.9951, 0.3816, 0.6187], ["Ti", 0.2903, 0.1408, 0.6864]]}, "definitions": "The barrier for holes is the channel's valence edge less the insulator's, and that for electrons is the insulator's conduction edge less the channel's. By our own rule, the glass's valence edge passes over one filled level for every 20 anions, which in oxides usually puts it 0.2 to 0.7 eV under the highest, and with nitrogen can put it further. Its conduction edge passes over up to as many empty levels that are spread over fewer than ten atoms.", "run_times": ["r²SCAN and HSE06 on the channel's crystal in our DFT code (8 atoms): 41 s on 16 vCPUs (AMD EPYC).", "melt, quench and vibrations of the glass with PET-MAD, 6 runs (110 atoms): 2,311 to 3,301 s each on 4 vCPUs (AMD EPYC).", "r²SCAN relaxation of the glass in our DFT code, 6 runs (110 atoms): 186 to 826 s each on 16 vCPUs (AMD EPYC, Intel Xeon).", "levels of the glass in our DFT code, once with HSE06 and twice with dielectric-dependent PBE0, 6 runs (110 atoms): 238 to 871 s each on 16 vCPUs (AMD EPYC, Intel Xeon).", "melt and quench of the insulator on the channel with PET-MAD, 10 runs (232 atoms): 546 to 1,466 s each on 16 vCPUs (AMD EPYC, Intel Xeon).", "r²SCAN relaxation of the stack in our DFT code, 10 runs (232 atoms): 196 to 830 s each on 16 vCPUs (AMD EPYC, Intel Xeon)."]}